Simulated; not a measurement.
{"compound": "Ti(C18H24N2)(NMe2)2", "formula": "C22H36N4Ti", "g_per_mol": 404.4, "ligands_with_charges_guessed_from_their_bond_lengths": {"C18H24N2": "CC1(C)CC(C)(C)CC(c2ccc[n-]2)(c2ccc[n-]2)C1, bound by 4 C and 2 N", "NMe2": "C[N-]C, bound by 1 N"}, "crystal": "The start is a measured structure (at 173 K, Swartz II and Odom, 2008, doi:10.1039/b806947f; COD 7004435). As it's used here, it's in P2_1/c and is made of molecules, with 4 C22H36N4Ti in a primitive cell.", "method": "Plane-wave PAW DFT in VASP 6.6.1, at 520 eV, without spin–orbit coupling. rev-vdW-DF2 relaxed the crystal, with its cell and in its starting symmetry unless a mode at Γ proved clearly unstable, and the free molecule. r²SCAN-D4, r²SCAN+rVV10 and, in all but the dearest crystals, PBE0-D4 are single points on those structures. The compound is taken to stay this crystal and to evaporate whole: melting, other crystal forms, the loss of a ligand and decomposition weren't calculated, so a value doesn't show that it can be sublimed. Each molecule is in a cube that keeps it over 9 Å from its images, with a dipole correction. The crystal's k-mesh is 2×2×1 for its energies, in a primitive cell of 8.5×12.1×21.2 Å, and repeats over at least 10.5 Å for its relaxation. PBE0's exact exchange is cut off at 7 Å in both phases. No larger or smaller molecule was tried in the vapour. Its vibrations weren't calculated, so it has no vapour pressure, and the crystal's stability is untested.", "known_errors": ["In a check against measurements, rev-vdW-DF2 met our marks for enthalpies and temperatures, but missed our mark for changes between like compounds. They're mostly halides, carbonyls, cyclopentadienyls and β-diketonates, with no amide or alkoxide. Some vibrations, single points and gases' shapes were redone after its first scores.", "On 69 measured crystals the enthalpy's mean error was 13% in rev-vdW-DF2, 13% in r²SCAN-D4, 19% in r²SCAN+rVV10 and 11% in PBE0-D4, with biases of +8%, +3%, +17% and +3%. Part of that is the measurements', as two of one compound differ by 13% on average, in the 39 that have several. In rev-vdW-DF2 the change between 92 like pairs was off by 14 kJ/mol (81% of its mean size), with the right sign in 40 of the 53 changes of 10 kJ/mol or more.", "On 29, the kelvins at which a measured pressure is reached were off by 8%, 12%, 8% and 12%, in that order of methods, and the pressures by a mean 1.0, 1.6, 1.0 and 1.7 powers of ten. For the 16 metal-organics, hypothetical packings included, log10 of the calculated pressure over the measured one averaged +1.2, +1.9, +0.1 and +2.4, and 9 M(acac)3's entropies of sublimation were 12 to 20% too high, which r²SCAN+rVV10's high enthalpies offset.", "Hypothetical packings were off by 24% in 25 enthalpies and 15% in 6 temperatures, in rev-vdW-DF2. The worst temperature, ZrBr4's, was off by -44%.", "A second DFT program, our DFT code, repeated 44 early crystals' static energies on the same structures. It differed by a mean 1.5% in r²SCAN+rVV10, but was always lower in rev-vdW-DF2: by 4 to 7% for compounds with carbon, and by up to 18% for halides.", "In small crystals, 680 eV (six tested) or finer grids (five) moved the static energies by 0.6% at most. Another 3 Å on the least vacuum and the mesh's least repeat (eleven) moved them by up to 0.3%, or 2% in SbI3. A larger cell for the vibrations moved six crystals' entropies by up to 1.6%, and their lowest optical modes by up to 7%, but in 39 whose first cell had forces of over 0.04 eV/Å it moved the entropy by up to 6%, and in 17 of those a low mode by 10 to 58%. ", "For a random 30 early molecules of over 35 atoms, a longer search of the gas's shapes, from another seed, gained at most 0.6 kJ/mol (0.3% of the static energy). "], "spin": {"net_unpaired_electrons": "0", "about": "The lowest that was found in r²SCAN, for the molecule in its starting shape. It's held in both phases, with the crystal's molecules parallel.", "others_in_kJ_per_mol_above_it": {"2": 245}}, "sublimation": [{"change": "Ti(C18H24N2)(NMe2)2, crystal → Ti(C18H24N2)(NMe2)2, gas", "static_energy_kJ_per_mol": {"rev-vdW-DF2": 146.1, "r²SCAN-D4": 130.7, "r²SCAN+rVV10": 152.7, "PBE0-D4": 125.5, "range": "27.2 kJ/mol, 20% of their mean size"}, "enthalpy_at_298_K_kJ_per_mol_guessed_as_2RT_less": {"rev-vdW-DF2": 141.2, "r²SCAN-D4": 125.8, "r²SCAN+rVV10": 147.8, "PBE0-D4": 120.5, "range": "27.3 kJ/mol, 20% of their mean size"}}], "parts_of_the_first_static_energy_kJ_per_mol": {"parting_the_rigid_molecules_in_rev-vdW-DF2": 151.8, "their_relaxing_in_the_gas_in_rev-vdW-DF2": -5.6, "the_D4_term_of_r²SCAN-D4": 87.5, "the_D4_term_of_PBE0-D4": 136.7}, "in_rev-vdW-DF2": {"mean_bonds_Å": {"measured": {"Ti–N": 2.028, "Ti–C": 2.36}, "relaxed_crystal": {"Ti–N": 2.03, "Ti–C": 2.383}, "gas": {"Ti–N": 2.022, "Ti–C": 2.391}}, "crystal": {"density_g_per_cm3": 1.239, "short_contacts_between_molecules_Å": {"C···H": 2.4, "H···H": 2.16, "N···H": 2.69}, "space_group": "P2_1/c", "hall_symbol": "-P 2ybc", "cell_Å_and_degrees": [21.162, 8.548, 12.099, 90.0, 97.832, 90.0], "fractional_sites": "Ti 0.8399 0.6902 0.0174; N 0.8284 0.5511 0.8798; N 0.9213 0.6246 0.0921; N 0.8554 0.8967 0.9660; N 0.7709 0.5377 0.0954; C 0.8518 0.3832 0.7467; C 0.7878 0.3540 0.7663; C 0.8749 0.5041 0.8167; C 0.7750 0.4586 0.8482; C 0.9331 0.4580 0.1081; C 0.9734 0.7209 0.1446; C 0.9134 0.9060 0.9131; C 0.8218 0.0451 0.9540; C 0.6046 0.1497 0.9818; C 0.6225 0.3950 0.0912; C 0.5497 0.5944 0.7304; C 0.5798 0.6953 0.9208; C 0.6910 0.3265 0.9397; C 0.6628 0.5598 0.8140; C 0.5762 0.4001 0.8829; C 0.7149 0.4865 0.9016; C 0.6238 0.3227 0.9749; C 0.5933 0.5630 0.8408; C 0.7833 0.6632 0.1664; C 0.7585 0.8023 0.1151; C 0.7270 0.7580 0.0084; C 0.7346 0.5945 0.9998; H 0.8775 0.3222 0.6877; H 0.7561 0.2652 0.7246; H 0.9217 0.5591 0.8272; H 0.9745 0.4204 0.0672; H 0.8912 0.3899 0.0714; H 0.9436 0.4272 0.1978; H 0.0175 0.7033 0.1061; H 0.9856 0.6911 0.2343; H 0.9602 0.8455 0.1387; H 0.9455 0.9989 0.9529; H 0.9021 0.9355 0.8235; H 0.9399 0.7948 0.9199; H 0.8537 0.1427 0.9860; H 0.7805 0.0461 0.9996; H 0.8055 0.0722 0.8652; H 0.6052 0.0908 0.9007; H 0.6378 0.0868 0.0449; H 0.5561 0.1378 0.0045; H 0.6519 0.3241 0.1550; H 0.5734 0.3970 0.1121; H 0.6413 0.5149 0.0988; H 0.4992 0.5966 0.7440; H 0.5551 0.5033 0.6680; H 0.5607 0.7087 0.6949; H 0.5292 0.6915 0.9338; H 0.5882 0.8103 0.8838; H 0.6088 0.6901 0.0030; H 0.6911 0.2457 0.8683; H 0.7263 0.2811 0.0078; H 0.6775 0.6783 0.7911; H 0.6627 0.4883 0.7378; H 0.5719 0.3205 0.8099; H 0.5282 0.4043 0.9097; H 0.8098 0.6502 0.2496; H 0.7635 0.9192 0.1511; H 0.7034 0.8361 0.9449"}, "gas": {"Ti(C18H24N2)(NMe2)2": {"search": "The learned potential OrbMol-v2 relaxed 24 shaken starts, with any groups turned, and no other isomer tried. DFT relaxed the shape that it has in the crystal's start, and the potential's lowest. They ended within 0.3 kJ/mol.", "ligand_atoms_at_bonding_distance": "Ti has 4 C and 4 N", "dipole_D": 4.28, "structure_Å": "Ti 1.568 0.274 -1.068; N -0.315 0.474 -1.752; N 2.442 -0.655 -2.491; N 2.378 2.009 -1.049; N 0.845 -1.416 0.226; C -2.129 0.821 -3.056; C -2.579 0.481 -1.745; C -0.750 0.803 -3.027; C -1.450 0.270 -0.972; C 1.897 -1.938 -2.913; C 3.695 -0.345 -3.151; C 2.216 2.643 -2.358; C 2.926 2.950 -0.094; C -3.278 -3.136 2.096; C -0.990 -2.486 2.770; C -3.307 1.611 3.364; C -1.058 0.695 3.782; C -2.069 -1.493 0.674; C -1.971 0.934 1.379; C -2.941 -0.814 2.923; C -1.313 -0.149 0.482; C -2.285 -1.961 2.126; C -2.281 0.581 2.854; C 2.171 -1.262 0.551; C 2.379 -0.034 1.209; C 1.098 0.572 1.329; C 0.174 -0.314 0.735; H -2.751 1.040 -3.921; H -3.615 0.392 -1.421; H -0.042 0.983 -3.832; H 1.665 -1.925 -3.997; H 0.968 -2.164 -2.369; H 2.618 -2.762 -2.734; H 4.099 0.611 -2.791; H 3.562 -0.281 -4.250; H 4.453 -1.132 -2.961; H 3.187 3.029 -2.728; H 1.504 3.489 -2.307; H 1.835 1.930 -3.103; H 3.914 3.323 -0.432; H 3.056 2.492 0.893; H 2.267 3.835 0.018; H -4.237 -2.836 1.643; H -2.872 -3.976 1.508; H -3.482 -3.503 3.115; H -0.629 -3.370 2.219; H -1.177 -2.785 3.815; H -0.172 -1.755 2.771; H -3.581 1.404 4.411; H -4.227 1.588 2.758; H -2.894 2.633 3.318; H -1.351 0.455 4.817; H -0.673 1.729 3.778; H -0.231 0.031 3.508; H -3.063 -1.359 0.211; H -1.552 -2.274 0.092; H -1.386 1.871 1.326; H -2.934 1.167 0.892; H -3.970 -0.704 2.530; H -3.048 -1.113 3.984; H 2.904 -2.019 0.278; H 3.332 0.365 1.552; H 0.882 1.543 1.767"}}}, "run_times": ["r²SCAN single point on a molecule, to choose its spin, in VASP, 2 runs (63 atoms): 109 to 313 s each on 16 vCPUs (AMD EPYC).", "rev-vdW-DF2 relaxation of a crystal and its cell in VASP (252 atoms): 2,060 s on 32 vCPUs (AMD EPYC).", "single points on a crystal, up to r²SCAN+rVV10, in VASP (252 atoms): 690 s on 32 vCPUs (Intel Xeon).", "single points on a crystal, up to PBE0, in VASP (252 atoms): 3,684 s on 32 vCPUs (AMD EPYC).", "rev-vdW-DF2 single point on a molecule in its crystal's shape, in VASP (63 atoms): 226 s on 16 vCPUs (AMD EPYC).", "a search of a molecule's shapes, with the learned potential OrbMol-v2 (63 atoms): 194 s on 8 vCPUs (Intel Xeon).", "rev-vdW-DF2 relaxation of a molecule in VASP, 2 runs (63 atoms): 1,193 to 2,430 s each on 16 vCPUs (AMD EPYC).", "single points on a molecule, up to r²SCAN+rVV10, in VASP (63 atoms): 847 s on 16 vCPUs (AMD EPYC).", "single points on a molecule, up to PBE0, in VASP (63 atoms): 450 s on 16 vCPUs (AMD EPYC)."]}